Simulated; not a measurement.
{"formula": "RhHf3S6", "space_group": "R-3", "property": "magnetic ground state among collinear orders", "method": {"name": "r²SCAN", "program": "dft", "known_error": "On metals with no moment on V to Ni or in an f shell in our tests, it told rightly whether a magnet has a net moment or is an antiferromagnet in 4 of 7, gave moments to 7 of 18 that have no magnetic order, and made weak magnets' moments several times too large. Its competing phases and elements may have used any of our builds. Put on one zero, their energies agreed within 0.13 meV per atom in nine of ten, but about one magnetic run in fifty ended in another state."}, "notes": ["The moments are spins alone, and a site's is that within a sphere whose radius is about 0.4 of its atom's shortest bond.", "The values with spin–orbit coupling rest on a further run, with no atom moved and the spins started along c. All the others leave it out.", "The magnetic orders were compared without spin–orbit coupling, which is strong on Rh, and can change which is lowest.", "r²SCAN can give a metal moments that are too large, or that the real one lacks, and can choose the wrong order."], "caution": "Some of these results are doubtful; see the notes after them.", "values": {"magnetic_order": "antiferromagnetic", "kind_of_order_is_decided_in_this_method": true, "net_moment_μB_per_formula_unit": 0.0, "site_moments_μB": {"Rh": [0.7, -0.7]}, "with_spin_orbit": {"sizes_of_spin_moments_μB": {"Rh": 0.7}}, "without_it_on_the_same_k_points": {"sizes_of_spin_moments_μB": {"Rh": 0.7}}, "list_of_orders": [{"order": "the ground state's order (spins opposed in none of the Rh–Rh pairs at 6.21 Å and all at 6.88 Å)", "energy_meV_per_magnetic_atom": -4.6}, {"order": "spins opposed in 2/3 of the Rh–Rh pairs at 6.21 Å and 1/3 at 6.88 Å", "energy_meV_per_magnetic_atom": -3.1}, {"order": "parallel spins", "energy_meV_per_magnetic_atom": 0}, {"order": "spins opposed in 2/3 of the Rh–Rh pairs at 6.21 Å and half at 6.88 Å", "energy_meV_per_magnetic_atom": 7.9}]}, "structure": {"cell": {"a": 6.209, "c": 17.634}, "sites": [["Rh", "3a", 0, 0, 0], ["Hf", "3b", 0, 0, 0.5], ["Hf", "6c", 0, 0, 0.1718], ["S", "18f", 0.0033, 0.3404, 0.7488]], "relaxed_in": "r²SCAN", "starting_structure": "a calculated one from the Alexandria database"}, "ground_state": {"method": "r²SCAN", "program": "dft", "energy_above_hull_meV_per_atom": 85}, "notes_on_the_results": {"notes": ["By their coarse meshes of k-points, the list's energies can be several meV off.", "Spins are parallel out to 6.21 Å, and opposed in all of the Rh–Rh pairs at 6.88 Å and in all at 9.27 Å. The spins form alternating (001) layers, 5.9 Å apart. With its spins parallel, the net moment is 1.03 μB per formula unit, which counts the spin outside the spheres too.", "This is the lowest state found from eight collinear starts. The list's distances and energies, per Rh, are from rougher runs with fewer k-points, on the structure relaxed from parallel spins. With the two compared states relaxed and with the full k-points, this state lies 6.6 meV per Rh below parallel spins. The list leaves out further states, from +19.1 up."]}}